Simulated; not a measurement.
{"formula": "IrS2", "space_group": "Pnma", "property": "point defect", "of": {"defect": "N on S's site", "site": ["S", "4c", 0.2633, 0.25, 0.6792]}, "method": {"name": "HSE06 supercell at one k-point, with the atoms held where r²SCAN left them after a search in PBEsol, and corrected for its size", "program": "VASP 6.6.1, with our DFT code for the band gap and the permittivities, and pydefect 0.10.1 for the correction", "known_error": "Only two deep acceptors' levels were checked, which were 0.06 and 0.13 eV deeper than measured."}, "notes": ["This method can miss carriers that trap themselves on low-spin Co in its oxides, so it may miss one on Ir here, and a shallow level may in truth be deep.", "Only the nearest neighbours are listed, so longer bonds may be left out.", "A shallow level's depth isn't the hybrid's own, since the model takes its mass and permittivity from the study in r²SCAN."], "caution": "Some of these results are doubtful; see the notes after them.", "structure": {"cell": {"a": 19.949, "b": 3.58, "c": 5.655}, "sites": [["Ir", "4c", 0.0773, 0.25, 0.0733], ["Ir", "4c", 0.3038, 0.25, 0.0588], ["S", "4c", 0.1237, 0.25, 0.4531], ["S", "4c", 0.2633, 0.25, 0.6792], ["S", "4c", 0.3591, 0.25, 0.4366], ["S", "4c", 0.4914, 0.25, 0.723]], "relaxed_in": "r²SCAN", "starting_structure": "a measured one from the Crystallography Open Database"}, "values": {"host_band_gap_eV": 1.13, "stable_charges": [0, -1], "transition_levels": [{"charges": "0/-1", "above_valence_band_eV": 0.05, "below_conduction_band_eV": 1.08, "kind": "shallow acceptor"}]}, "ground_state": {"method": "r²SCAN", "program": "our DFT code", "energy_above_hull_meV_per_atom": 0, "magnetic_order": "none"}, "notes_on_the_results": {"notes": ["Charges from +1 to −1 were calculated, in a supercell of 96 atoms whose images lie 9.1 Å apart. There, at one mean-value k-point, away from Γ, VASP relaxed ten defect structures with PBEsol, and then, with r²SCAN, the best at each charge that the defect held. A relaxation stops, often at its first step in the second functional, once it is predicted to gain under 4 meV more in the first or 8 meV in the second, and that gain is counted. One that runs out of steps may have up to 50 meV left. The size correction (after Kumagai and Oba) uses a static permittivity of 14.5 to 18.8 by axis. Of three sites it is on the one that is lowest at a charge of −1, by 0.41 and 0.78 eV in PBEsol. Its other charges were started only there, and on another site its levels may differ. Of the four sites that S has, only three were calculated.", "VASP then ran HSE06 on two of the defect's structures and on the perfect cell, with the atoms held. Those are the states that were stable in r²SCAN or might become so, and the hybrid hasn't tested any other charge. The valence-band top is the perfect cell's highest level, moved by r²SCAN's step from its k-point to the true top, and the gap of 1.1 eV is HSE06's by our DFT code. These values leave out spin–orbit coupling, which hardly changes the ground state's gap.", "As the Fermi level rises through the gap, the defect's charge goes from 0 to −1. (0/−1) is shallow: no deeper state of its hole was found, and a hydrogen-like model with a calculated band mass of 1 free-electron masses binds it by roughly 0.053 eV. No positive state was found to be stable in the gap.", "Counting from the valence-band top, the study from r²SCAN's energies, in the same gap, has (0/−1) shallow, about 0.053 eV from the valence-band top by a hydrogen-like model.", "At a charge of −1, it has 1 S at 2.12 Å and 3 Ir at 2.16 to 2.24 Å, where S had 3 Ir at 2.29 to 2.34 Å and 1 S at 2.35 Å.", "In HSE06 some of the charge is in a band at a charge of 0, so that state is left out.", "At a charge of −1, HSE06 leaves a force of 0.8 eV/Å, net of any in the perfect cell, on an atom, so that state might gain up to some tenths of an eV by relaxing.", "These further numbers aren't settled. A state at a charge of 0 isn't counted, since some of the charge is in a band. If it is counted, then by HSE06's own states, at 0 and −1, (0/−1) lies 0.28 eV above the valence-band top. The energy of so spread a hole depends on the cell. At its one k-point, the perfect crystal's highest filled level lies 0.18 eV below the valence-band top, and the hole gains up to 0.08 eV by exchange with itself.", "The remaining notes are on the crystal's structure and ground state.", "Only estimates put some other structures of this formula higher, so one may still be lower. They rest partly on stored DFT results in our DFT code's r²SCAN, and partly on a structure that a learned potential relaxed, and DFT didn't.", "At its size, the gap in r²SCAN is typically 20 to 40% too narrow, by our tests, and can be under half the real one."]}, "run_times": {"this_property": ["Our DFT code, r²SCAN single point (24 atoms, 24 k-points): 14 s on 4 vCPUs (AMD EPYC).", "Our DFT code, HSE06 single point with band energies (24 atoms, 42 k-points, bands at 4 k-points): 3.2 min on 32 vCPUs (AMD EPYC).", "Our DFT code, r²SCAN single point with band energies (24 atoms, 80 k-points, bands at 4 k-points): 9 s on 16 vCPUs (AMD EPYC).", "Our DFT code, r²SCAN DFPT Γ-point phonons, permittivity and Born charges with their ground state (24 atoms, 96 k-points, further k-points of its own for the field's response): 4.4 min on 16 vCPUs (AMD EPYC).", "pydefect, finite-size charge corrections, 10 runs: 2 to 3 s each on 4 vCPUs, summing to 25 s.", "Its runs, timed or not, include those on the perfect crystal, and the semilocal search for the defect's structures."]}}